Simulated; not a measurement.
{"formula": "Rh2ZrSb", "space_group": "P6_3/mmc", "property": "Mössbauer parameters", "of": {"nucleus": "121Sb"}, "method": {"name": "r²SCAN", "program": "dft", "known_error": "In our tests its isomer shifts missed 16 measured ones by 0.5 mm/s on average, and its quadrupole couplings missed 83 measured ones of various elements, three of them Sb's, by 10% in the median."}, "notes": ["The parameters are for atoms at rest. Velocities are for the γ ray of 37.13 keV. The coupling is eQVzz, for the ground level's tabulated quadrupole moment Q of −543 mb (Stone, IAEA, INDC(NDS)-0833, 2021).", "The isomer shift is against InSb, from the density at the nucleus by a straight line that is fitted to the measured shifts of 16 sites. In our tests that line put InSb itself at +0.47 mm/s, and not at zero. How well it ranks similar crystals hasn't been tested.", "Spin–orbit coupling is left out, which can move the gradients at and beside Sb. In our tests it moved some heavy elements' by next to nothing, and Bi's in Bi₂Se₃ by over half."], "values": {"sites": {"Sb": {"isomer_shift_mm_per_s": 2.77, "quadrupole_coupling_mm_per_s": -6.85, "Vzz_1e21_V_per_m2": 15.6, "asymmetry": 0, "Vzz_axis": "along c"}}}, "structure": {"cell": {"a": 4.355, "c": 8.698}, "sites": [["Rh", "4f", "1/3", "2/3", 0.589], ["Zr", "2c", "1/3", "2/3", 0.25], ["Sb", "2a", 0, 0, 0]], "relaxed_in": "r²SCAN", "starting_structure": "a calculated one from the Alexandria database"}, "ground_state": {"method": "r²SCAN", "program": "dft", "energy_above_hull_meV_per_atom": 112, "magnetic_order": "none"}, "notes_on_the_results": {"notes": ["By Löwdin's projections, Sb's valence shell holds 1.48 s and 3.47 p electrons, of which the p orbital along the axis of Vzz holds 1.11 electrons, and the two across it 1.18 each on average. These counts move charge from anions to cations, so they compare only between sites with like neighbours, and to about 0.03 electron. In our tests an imbalance of under 0.2 electron followed the gradient poorly. In a few test crystals an s electron was worth about −19 mm/s of shift, and a p electron +1."]}, "run_times": {"this_property": ["r²SCAN single point with electric field gradients (8 atoms, 3,610 k-points): 19 s on 16 vCPUs (Intel Xeon).", "r²SCAN single point with electric field gradients (8 atoms, 1,800 k-points): 32 s on 4 vCPUs (Intel Xeon).", "r²SCAN single point (8 atoms, 864 k-points): 36 s on 4 vCPUs (Intel Xeon).", "Together these used 9.6 vCPU-minutes."]}}